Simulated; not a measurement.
{"formula": "Tl2CrNpO8", "space_group": "Cmmm", "property": "magnetic ground state among collinear orders", "method": {"name": "r²SCAN", "program": "dft", "known_error": "On compounds of Ce, Yb and the actinides in our tests, it told rightly whether a magnet has a net moment or is an antiferromagnet in 29 of 41, and gave moments to 30 of 43 that have no magnetic order."}, "notes": ["The moments are spins alone, and a site's is that within a sphere whose radius is about 0.4 of its atom's shortest bond.", "A label such as O1 counts that element's sites, in the structure's order.", "The values with spin–orbit coupling rest on a further run, with no atom moved and the spins started along c. All the others leave it out. A small change in an actinide's spin doesn't show that the coupling matters little.", "A partly filled 5f shell has several states in r²SCAN, and a calculation can end in one that is up to 0.1 eV per atom above the lowest, with another gap and another ranking of the magnetic orders.", "The moments on neptunium are the spins alone, without the orbital moment, which opposes the spin and is usually as large or larger. The real moments on neptunium, and their order, may be quite different, or they may vanish.", "r²SCAN puts the filled 5f levels of neptunium too high and the empty ones too low, so the real gap may be much wider than r²SCAN's, as it was by 1.5 to 2 eV in our tests of three dioxides."], "caution": "Some of these results are doubtful; see the notes after them.", "structure": {"cell": {"a": 6.875, "b": 7.106, "c": 6.47}, "sites": [["Tl", "4k", 0, 0, 0.2373], ["Cr", "2b", 0.5, 0, 0], ["Np", "2c", 0.5, 0, 0.5], ["O", "4g", 0.2316, 0, 0], ["O", "4h", 0.2049, 0, 0.5], ["O", "8n", 0, 0.3242, 0.2399]], "relaxed_in": "r²SCAN", "starting_structure": "a calculated one from the Alexandria database"}, "values": {"magnetic_order": "antiferromagnetic", "kind_of_order_is_decided_in_this_method": true, "net_moment_μB_per_formula_unit": 0.0, "site_moments_μB": {"Cr": [1.65, -1.65], "Np": [1.07, -1.07], "O1": [0.09, -0.09], "O3": [0.04, -0.04]}, "with_spin_orbit": {"sizes_of_spin_moments_μB": {"Cr": 1.65, "Np": 0.99}}, "without_it_on_the_same_k_points": {"sizes_of_spin_moments_μB": {"Cr": 1.65, "Np": 1.07}}, "list_of_orders": [{"order": "the ground state's order (spins opposed in none of the Cr–Np pairs at 3.23 Å and half of the Cr–Cr pairs at 4.94 Å)", "energy_meV_per_magnetic_atom": -1.1}, {"order": "parallel spins", "energy_meV_per_magnetic_atom": 0}, {"order": "spins opposed in none of the Cr–Np pairs at 3.23 Å and all of the Cr–Cr pairs at 4.94 Å", "energy_meV_per_magnetic_atom": 3.1}, {"order": "spins opposed in all of the Cr–Np pairs at 3.23 Å and half of the Cr–Cr pairs at 4.94 Å", "energy_meV_per_magnetic_atom": 27}, {"order": "Cr opposed to Np (spins opposed in all of the Cr–Np pairs at 3.23 Å and none of the Cr–Cr pairs at 4.94 Å)", "energy_meV_per_magnetic_atom": 29}]}, "ground_state": {"method": "r²SCAN", "program": "dft", "energy_above_hull_meV_per_atom": 130}, "notes_on_the_results": {"notes": ["By their coarse meshes of k-points, the list's energies can be several meV off.", "Spins are parallel out to 3.23 Å, and opposed in half of the Cr–Cr pairs at 4.94 Å and in half of the Np–Np pairs at 4.94 Å. The spins form alternating (110) layers, 4.9 Å apart.", "This is the lowest state found from 15 collinear starts. The list's distances and energies, per Cr or Np atom, are from rougher runs with fewer k-points, on the structure relaxed from parallel spins. With the full k-points, and relaxed only where that promised a gain, this state lies 1.1 meV per Cr or Np atom below parallel spins. Relaxing this order promised next to no gain, so its structure is the one to which the parallel start relaxed. The list leaves out further states, from +14.3 up."]}}